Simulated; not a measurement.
{"formula": "Ba3SrTa2O9", "space_group": "P-3m1", "property": "elastic stiffness", "method": {"name": "r²SCAN, from the stresses under strains of about 1% with the atoms relaxed, at 0 K", "program": "dft", "known_error": "In our tests of r²SCAN on semiconductors and insulators without moments, the bulk modulus was typically 6% from the measured one (167 crystals), and the shear modulus 4%, mostly too high (57)."}, "notes": ["The constants are the independent ones, in Voigt's notation, with x along a and y in the plane of a and b.", "The first three moduli are a polycrystal's, as Hill's means of Reuss's and Voigt's bounds, and they give the sound speeds and the Debye temperature. The hydrostatic bulk modulus is a single crystal's, in the limit of zero pressure. The minimum conductivity is Cahill's estimate of what vibrations alone would carry in the same solid fully disordered, at high temperature, and isn't the crystal's.", "An elastically stable crystal can still have unstable vibrations.", "The values leave out spin–orbit coupling.", "The remaining notes are on the crystal's structure and ground state.", "In a wide-gap oxide of Ti, V, Nb, Ta, Mo or W, the gap in r²SCAN is typically 0 to 15% below the measured edge of absorption, by our tests.", "With spin–orbit coupling a gap in r²SCAN is usually too narrow, so it needn't be nearer the real one than the gap without."], "values": {"bulk_modulus_GPa": 109, "shear_modulus_GPa": 60.0, "young_modulus_GPa": 152, "poisson_ratio": 0.27, "elastically_stable": true, "elastic_constants_GPa": {"C11": 217, "C12": 77.0, "C13": 76.5, "C33": 123, "C44": 68.2, "C14": -12.8}, "density_g_per_cm3": 7.16, "hydrostatic_bulk_modulus_GPa": 105, "bulk_modulus_bounds_GPa": [105, 113], "shear_modulus_bounds_GPa": [57.0, 63.1], "universal_anisotropy_index": 0.61, "bulk_over_shear_modulus": 1.81, "young_moduli_along_x_y_z_GPa": [161, 161, 83.3], "linear_compressibilities_along_x_y_z_per_TPa": [1.9, 1.9, 5.76], "longitudinal_sound_speed_km_per_s": 5.13, "transverse_sound_speed_km_per_s": 2.89, "mean_sound_speed_km_per_s": 3.22, "debye_temperature_K": 384, "minimum_lattice_thermal_conductivity_W_per_m_K": 0.98}, "structure": {"cell": {"a": 5.962, "c": 7.572}, "sites": [["Ba", "1a", 0, 0, 0], ["Ba", "2d", "1/3", "2/3", 0.3107], ["Sr", "1b", 0, 0, 0.5], ["Ta", "2d", "1/3", "2/3", 0.8354], ["O", "3e", 0.5, 0, 0], ["O", "6i", 0.1781, 0.8219, 0.7001]], "relaxed_in": "r²SCAN", "starting_structure": "a calculated one from the Materials Project"}, "ground_state": {"method": "r²SCAN", "program": "dft", "energy_above_hull_meV_per_atom": 0, "magnetic_order": "none"}, "run_times": {"this_property": ["r²SCAN relaxation in a fixed cell for the elastic constants, 5 runs (15 atoms, 100 k-points): from 9 s (3 steps) to 35 s (7 steps) on 16 vCPUs (AMD EPYC), summing to 2.1 min."]}}